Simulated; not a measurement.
{"formula": "SrMg5Al2", "space_group": "Immm", "property": "electric field gradients and quadrupole couplings", "method": {"name": "r²SCAN", "program": "dft", "known_error": "In our tests on 74 crystals, 83 quadrupole couplings of various elements lay typically 10% from the measured ones, and within 25% four times in five, though small ones can be far off."}, "notes": ["The gradients are for atoms at rest. Vzz is the tensor's principal value of largest size. A coupling is the size of eQVzz/h, for the isotope's tabulated quadrupole moment Q (Stone, IAEA, INDC(NDS)-0833, 2021). A site's number counts its element's sites in the structure's order."], "caution": "Some of these results are doubtful; see the notes after them.", "structure": {"cell": {"a": 4.486, "b": 8.355, "c": 10.748}, "sites": [["Sr", "2a", 0, 0, 0], ["Mg", "2d", 0.5, 0, 0.5], ["Mg", "8l", 0, 0.1812, 0.3447], ["Al", "4j", 0.5, 0, 0.2408]], "relaxed_in": "r²SCAN", "starting_structure": "a calculated one from the Alexandria database"}, "values": {"sites": {"Sr": {"Vzz_1e21_V_per_m2": 4.36, "asymmetry": 0.15, "isotope": "87Sr", "quadrupole_coupling_size_MHz": 32.1, "highest_NQR_line_MHz": 5.35}, "Mg1": {"Vzz_1e21_V_per_m2": -1.78, "asymmetry": 0.53, "isotope": "25Mg", "quadrupole_coupling_size_MHz": 8.57, "highest_NQR_line_MHz": 2.45}, "Mg2": {"Vzz_1e21_V_per_m2": -0.78, "asymmetry": 0.74, "isotope": "25Mg", "quadrupole_coupling_size_MHz": 3.77, "highest_NQR_line_MHz": 1.04}, "Al": {"Vzz_1e21_V_per_m2": 0.24, "asymmetry": 0.76, "Vzz_axis": "along c (towards a neighbouring Mg)", "isotope": "27Al", "quadrupole_coupling_size_MHz": 0.846, "highest_NQR_line_MHz": 0.233}}}, "ground_state": {"method": "r²SCAN", "program": "dft", "energy_above_hull_meV_per_atom": 34, "magnetic_order": "none"}, "notes_on_the_results": {"notes": ["By Löwdin's projections, Al's p orbital along the axis of Vzz holds 1.16 electrons, and the two across it 1.20 each on average. These counts move charge from anions to cations, so they compare only between sites with like neighbours, and to about 0.03 electron. In our tests an imbalance of under 0.2 electron followed the gradient poorly.", "At Sr, Mg1 and Mg2, a coarser mesh of k-points may change the gradient by up to a quarter, or by 0.04 × 10²¹ V/m² where it is small."]}, "run_times": {"this_property": ["r²SCAN single point with electric field gradients, 2 runs (8 atoms): 9 s (1,080 k-points) and 14 s (2,160 k-points) on 16 vCPUs (AMD EPYC).", "r²SCAN single point (8 atoms, 540 k-points): 20 s on 4 vCPUs (AMD EPYC).", "Together these used 7.5 vCPU-minutes."]}}